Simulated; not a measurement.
{"formula": "Cr5Se6S2", "space_group": "P-3m1", "property": "Bader charges", "method": {"name": "r²SCAN, with Bader's analysis of the density", "program": "our DFT code", "known_error": "In our tests on over 100 crystals, our DFT code's and VASP's mean charges of an element differed by 0.01 e in the median, and by about 0.3 e at most, in perchlorates, where our DFT code's match a calculation with all the electrons."}, "notes": ["Sites are numbered by element in the order of the structure's list, and are given only where an element's atoms differ by 0.05 e or more.", "A Bader charge is not an oxidation state: in a salt it's usually smaller, and in an alloy it also counts how the atoms share the space.", "Our own script averages the atoms' charges, and gives any maximum of the density on a bond between two like atoms of a non-metal or metalloid to those atoms.", "Electrons between the atoms, as in an electride, count as an atom's unless the density has a maximum there.", "The remaining notes are on the crystal's structure and ground state.", "A non-collinear magnetic order, of which none was calculated, may be lower.", "Without a U, r²SCAN can turn an insulating sulfide or selenide with moments into a metal, as r²SCAN did GaV₄S₈ in our tests, though most such metals had no gap in HSE06 either.", "r²SCAN can give a metal moments that are too large, or that the real one lacks, and can choose the wrong order.", "r²SCAN's large moments on Cr made several metals' volumes over 5% too large in our tests."], "caution": "The crystal's structure or ground state is in some doubt; see the notes after the results.", "values": {"mean_charges_e": {"Cr": 1.27, "Se": -0.77, "S": -0.88}, "charges_of_unlike_sites_e": {"Cr1": 1.19, "Cr2": 1.22, "Cr3": 1.32}, "mean_basin_volumes_Å3": {"Cr": 10.2, "Se": 26.2, "S": 25.2}}, "structure": {"cell": {"a": 7.212, "c": 5.735}, "sites": [["Cr", "1a", 0, 0, 0], ["Cr", "1b", 0, 0, 0.5], ["Cr", "3e", 0.5, 0, 0], ["Se", "6i", 0.1667, 0.8333, 0.2515], ["S", "2d", "1/3", "2/3", 0.7999]], "relaxed_in": "r²SCAN", "starting_structure": "a calculated one, made by putting other elements into a structure from the Materials Project or the Crystallography Open Database and relaxing it with the learned potential PET-OMat"}, "ground_state": {"method": "r²SCAN", "program": "our DFT code", "energy_above_hull_meV_per_atom": 41, "magnetic_order": "ferrimagnetic"}, "notes_on_the_results": {"notes": ["The remaining notes are on the crystal's structure and ground state.", "Against the structure on which the magnetic orders were first compared, the lowest one's relaxation strains the crystal by up to 3.7%."]}, "run_times": {"this_property": ["Our DFT code, r²SCAN single point with Bader charges (13 atoms, 432 k-points, spin-polarised): 36 s on 16 vCPUs (AMD EPYC)."]}}